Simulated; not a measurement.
{"step": "cyclo[C(C)CCCHCHCH]* → CCCHCHCHCC*", "face": "Ru(10-15)", "about": "Part of a network of reactions for the thermal atomic layer deposition of Ru on itself. The slab was cut from the crystal at rev-vdW-DF2's lattice (a = 2.711, c = 4.276 Å), and is 7.2 Å thick, with its lowest 50% of atoms held. It has narrow (0001) terraces, between steps of both close-packed sorts. In rev-vdW-DF2's tests of this slab with Cl, CO and an adatom, a finer k-mesh than the energies' moved an energy of adsorption by up to 0.01 eV (0.6%), a wider cell (where the site was the same) by 0.01 eV (0.6%), and more held layers by 0.13 eV (7.0%), where the percentages are of those energies' mean size.", "method": "Plane-wave PAW DFT in our DFT code. rev-vdW-DF2 made the structures and vibrations, from starts that learned potentials proposed, and r²SCAN+rVV10, optB88-vdW and RPBE are single points on those structures. optB88-vdW is close kin to rev-vdW-DF2, so their agreement shows little, and RPBE has no dispersion, so it binds large fragments too weakly. A star marks what is adsorbed. Each fragment is alone in its cell on a clean face, where a film that grows is crowded and rough. Energies are electronic, with no zero-point energy unless they say so. The slab is Ru80, with its lowest 40 atoms held, in a cell of 1.35 nm² by 25 Å, with a dipole correction. Its k-mesh is 2×2 shifted for structures and 3×3 for energies, which are extrapolated from a Gaussian smearing of 0.2 eV. Each energy had a search for lower electronic states. rev-vdW-DF2's also tested for a magnet, and the other methods have spin only where it found one. Wavenumbers are with the slab held still, so by the reduced mass the stretch of a bond to one of its atoms is too low, by up to about half where that atom is much the lighter. Reactants and products are each at their lowest found, and apart, from runs that aren't among those timed here. Atoms count as bonded within 1.22 times the sum of their covalent radii plus 0.1 Å, and hollows of different stacking aren't told apart.", "search": "The learned potential PET-MAD began 18 scans and 40 guesses with the bonds half made, and refined the lowest, which it also tried at 24 other places. Another learned potential climbed from 32 copies of the lowest tops. DFT tried 4 of the lowest paths, and a lower one may exist. Moves between sites and conformers are taken to be faster than the step. One calculator jumped between all these structures, which is the likely cause of any warning on its trajectory's energy.", "known_errors": ["Against 15 barriers of small molecules on Ru, Rh, Ir and NiAl, derived from measurements (three are those of functionals that match molecular beams, one of them RPBE), the mean absolute error was 0.41 eV (46% of the mean size) in rev-vdW-DF2, 0.50 (55%) in r²SCAN+rVV10, 0.35 (39%) in optB88-vdW and 0.16 (18%) in RPBE. On average rev-vdW-DF2 put the 7 from the gas 0.56 eV (77%) too low, the 5 splittings on the surface 0.29 eV (31%) too low and the 3 recombinations 0.28 eV (22%) too high. In rev-vdW-DF2, 29 differences between them of over 0.2 eV (0.87 on average) were 58% off, and 86% had the right sign. So rev-vdW-DF2 missed our pass mark (0.2 eV and 25%, with differences under 50% off and 85% right in sign). RPBE met it. Trends between faces are barely tested. No measured case had a halogen, a precursor or a large ligand, or was on Mo or a silicide.", "A random 162 steps were searched again on PET-MAD alone, about three times as hard and from another seed. In rev-vdW-DF2 its top was over 0.1 eV lower (about 14% of a typical barrier) in 24, and that much higher in 11. Only 10 of the lower ones were converged saddles that lead to the products, and those were at most 0.5 eV lower.", "As a test of the program alone, VASP made r²SCAN+rVV10 single points on the same structures for 1099 steps of smaller fragments without spin. Its barriers differed from our DFT code's by a mean 0.004 eV (0.6% of their mean size), and by at most 0.03."], "outcome": "The top is a saddle that was converged on DFT's forces, with a negative curvature along its mode. DFT relaxations from its two sides gave the structures before and after it. Those could stop at 0.05 eV/Å, so either may be a shelf and no true minimum.", "top_above_the_reactants_eV": {"rev-vdW-DF2": 0.9, "r²SCAN+rVV10": 0.9, "optB88-vdW": 0.93, "RPBE": 0.9, "range": "0.03 eV, 3% of their mean size (0.03 eV without RPBE)"}, "reaction_energy_eV": {"rev-vdW-DF2": 0.13, "r²SCAN+rVV10": 0.17, "optB88-vdW": -0.01, "RPBE": -0.37, "range": "0.54 eV, 318% of their mean size (0.18 eV without RPBE)", "signs": "differ, but only by RPBE's"}, "rates": {"about": "By transition-state theory, at kT/h over the highest in free energy of the top and the two sides, with no tunnelling, diffusion or count of equivalent paths. Where two fragments meet, a constant is per site, and is to be multiplied by both coverages. The adsorbate's atoms vibrate harmonically on a rigid slab, with imaginary modes and those under 50 cm⁻¹ raised to that, which understates the entropy of what is loosely bound.", "°C": [200, 300, 400], "forward": {"rev-vdW-DF2_zero_point_change_to_the_top_eV": -0.07, "rev-vdW-DF2_prefactor_over_the_top_at_300_°C_per_s": "1.4e+13", "log10_rate_constant_per_s": {"rev-vdW-DF2": [4.3, 5.9, 7.0], "r²SCAN+rVV10": [4.2, 5.9, 7.0], "optB88-vdW": [3.9, 5.6, 6.8], "RPBE": [4.3, 5.9, 7.0], "range": [0.4, 0.3, 0.2], "range_without_RPBE": [0.4, 0.3, 0.2]}}, "backward": {"rev-vdW-DF2_zero_point_change_to_the_top_eV": -0.04, "rev-vdW-DF2_prefactor_over_the_top_at_300_°C_per_s": "2.6e+12", "log10_rate_constant_per_s": {"rev-vdW-DF2": [4.6, 6.0, 6.9], "r²SCAN+rVV10": [5.0, 6.3, 7.3], "optB88-vdW": [2.8, 4.5, 5.7], "RPBE": [-0.7, 1.6, 3.3], "range": [5.7, 4.7, 4.0], "range_without_RPBE": [2.2, 1.8, 1.6]}}}, "in_rev-vdW-DF2": {"apart": {"cyclo[C(C)CCCHCHCH]*": "C to 3 Ru; C to 1 Ru (×3); C to 2 Ru (×2)", "CCCHCHCHCC*": "C to 3 Ru (×2); C to 2 Ru; C to 1 Ru (×2)"}, "along_the_path": {"before": {"eV_against_the_top_on_the_structures_mesh": -0.9, "parting_C2–C3_Å": 1.45, "bonded": "C to 3 Ru; C to 1 Ru (×3); C to 2 Ru (×2)"}, "top": {"eV_against_the_top_on_the_structures_mesh": 0.0, "parting_C2–C3_Å": 2.03, "bonded": "C to 3 Ru (×2); C to 2 Ru (×2); C to 1 Ru (×2)"}, "after": {"eV_against_the_top_on_the_structures_mesh": -0.28, "parting_C2–C3_Å": 3.09, "bonded": "C to 3 Ru (×2); C to 2 Ru (×2); C to 1 Ru (×3)"}}, "at_the_top": {"bonds_to_the_slab_Å": {"C1–Ru(s)": [2.02, 2.03, 2.16], "C2–Ru(s)": [2.16, 2.24], "C3–Ru(s)": [1.98, 2.08, 2.14], "C4–Ru(s)": [2.08, 2.4], "C5–Ru(s)": [2.15], "C9–Ru(s)": [2.19]}, "own_bonds_Å": {"C1–C2": 1.4, "C3–C4": 1.38, "C4–C5": 1.42, "C5–C7": 1.45, "C2–C9": 1.42, "C7–C9": 1.44}, "bader_charge_e": -1.4, "bader_charges_e": {"C1": -0.44, "C2": -0.25, "C3": -0.43, "C4": -0.25, "C5": -0.09, "C7": -0.08, "C9": -0.06}, "work_function_eV": {"clean": 4.87, "with_it": 4.43}, "d_band_centre_of_the_bonded_atoms_when_clean_eV": -1.47, "largest_move_of_a_slab_atom_Å": 0.21, "wavenumbers_cm-1": "337i 148 197 236 292 337 386 409 436 470 487 517 551 582 707 766 789 839 901 963 1015 1144 1261 1296 1365 1425 1437 3030 3044 3080", "structure_Å": "C1 0.00 0.00 0.04; C2 0.61 1.12 0.61; C3 -0.43 2.76 0.03; C4 0.06 3.93 0.58; C5 1.03 4.10 1.61; H6 1.09 5.01 2.22; C7 1.75 2.92 2.02; H8 2.45 3.03 2.85; C9 1.39 1.55 1.72; H10 1.65 0.79 2.46; Ru(s) 0.26 1.51 -1.48; Ru(s) 0.56 -1.24 -1.46; Ru(s) -1.91 -0.14 -0.64; Ru(s) 2.67 1.72 -0.04; Ru(s) -0.08 4.25 -1.47; Ru(s) -2.27 2.59 -0.64; Ru(s) 2.31 4.44 -0.10"}}, "run_times": ["a search for a fragment's poses with the learned potential PET-MAD (90 atoms): 1,499 s on 16 vCPUs (Intel Xeon).", "a search for a step's saddles with the learned potential PET-MAD (90 atoms): 1,147 s on 16 vCPUs (AMD EPYC).", "rev-vdW-DF2 search for a saddle and its ends in our DFT code, with the learned potential PET-MAD choosing the steps, 2 runs (90 atoms): 590 to 1,033 s each on 16 vCPUs (AMD EPYC).", "rev-vdW-DF2 relaxation of a slab in our DFT code (80 atoms): 45 s on 16 vCPUs (AMD EPYC).", "rev-vdW-DF2 single point on a slab in our DFT code, with a search for lower electronic states, 3 runs (80 to 90 atoms): 31 to 407 s each on 16 vCPUs (AMD EPYC).", "r²SCAN+rVV10 single point on a slab in our DFT code, with a search for lower electronic states, 2 runs (80 to 90 atoms): 170 to 245 s each on 16 vCPUs (AMD EPYC).", "optB88-vdW single point on a slab in our DFT code, with a search for lower electronic states, 2 runs (80 to 90 atoms): 45 to 84 s each on 16 vCPUs (AMD EPYC).", "RPBE single point on a slab in our DFT code, with a search for lower electronic states, 2 runs (80 to 90 atoms): 39 to 71 s each on 16 vCPUs (AMD EPYC).", "searches for saddles and their ends with a learned potential, and not DFT (90 atoms): 31 s on one shared H100.", "rev-vdW-DF2 force constants of an adsorbate by finite differences in our DFT code, 2 runs (90 atoms): 873 to 961 s each on 16 vCPUs (Intel Xeon)."]}